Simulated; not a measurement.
{"formula": "Ba2Pt4CuZn3", "space_group": "P-4m2", "property": "relaxed structure and formation energy", "method": {"name": "r²SCAN", "program": "our DFT code", "known_error": "On alloys and other crystals with few anions or none in our tests, it missed measured formation enthalpies by 0.05 eV per atom and volumes by 1.5% on average. Its competing phases and elements may have used any of our builds. Put on one zero, their energies agreed within 0.13 meV per atom in nine of ten, but about one magnetic run in fifty ended in another state."}, "notes": ["A learned potential took the relaxation's first steps, and DFT finished it. No distortion of lower symmetry was looked for, except any that an order of spins or orbitals brings, so the crystal may be unstable against one.", "The values with spin–orbit coupling rest on a further run, with no atom moved. All the others leave it out. In our tests on six compounds, our DFT code and VASP differed by 0.01 eV per atom on average in the coupling's effect on the formation energy.", "The hull is built from a list of measured and predicted phases of these elements, in the same method. Most of those were relaxed by a learned potential and then loosely by DFT, which in a few left the potential's cell as it was.", "In our tests the cohesive energies of 22 transition metals missed by 0.4 eV per atom on average, and a compound carries its elements' errors in proportion.", "The states at the Fermi level are averaged over about 0.1 eV.", "A label such as Pt1 counts that element's sites, in the structure's order.", "The formation energy is relative to bcc Ba, fcc Pt, fcc Cu and hcp Zn.", "Our list of phases has no other structure of this formula, so none was compared."], "values": {"formation_energy_eV_per_atom": -0.621, "energy_above_hull_meV_per_atom": 80, "cohesive_energy_eV_per_atom": 4.13, "band_gap_eV": 0.0, "states_at_fermi_level_per_eV_per_atom": 0.25, "unenhanced_sommerfeld_coefficient_mJ_per_K2_per_mol_of_atoms": 0.6, "density_g_per_cm3": 10.79, "volume_Å3_per_atom": 20.24, "magnetic_order": "none", "formation_energy_with_spin_orbit_eV_per_atom": -0.583, "band_gap_with_spin_orbit_eV": 0.0, "states_at_fermi_level_with_spin_orbit_per_eV_per_atom": 0.27, "dimensions_of_bonding": 3, "is_polar": false, "nearest_neighbours_Å": {"Pt–Zn": 2.56, "Pt–Cu": 2.59, "Ba–Pt": 3.33}, "neighbours": {"Ba": "8 Pt (4 at 3.33 and 4 at 3.45 Å), 6 Zn (4 at 3.35 and 2 at 3.43 Å) and 2 Cu at 3.43 Å", "Pt1 and Pt2": "4 Zn at 2.56 Å, 4 Pt at 3.08 Å and 4 Ba at 3.45 Å [distorted cuboctahedron]", "Pt3": "3 Zn (1 at 2.58 and 2 at 2.59 Å), 2 Cu at 2.59 Å and 4 Ba at 3.33 Å", "Cu": "4 Pt at 2.59 Å, 4 Zn at 3.08 Å and 4 Ba at 3.43 Å [distorted cuboctahedron]", "Zn1": "4 Pt at 2.59 Å, 4 Cu at 3.08 Å and 4 Ba at 3.43 Å [distorted cuboctahedron]", "Zn2": "5 Pt (4 at 2.56 and 1 at 2.58 Å) and 4 Ba at 3.35 Å"}, "lowest_mixture_of_other_formulas": [{"formula": "BaPt3Zn2", "space_group": "P6/mmm", "share_of_atoms": 0.6, "formation_energy_eV_per_atom": -0.799, "structure_is_from": "Alexandria"}, {"formula": "BaPtZn", "space_group": "P6_3/mmc", "share_of_atoms": 0.3, "formation_energy_eV_per_atom": -0.738, "structure_is_from": "OQMD"}, {"formula": "Cu", "share_of_atoms": 0.1}], "energy_above_that_mixture_meV_per_atom": 80}, "structure": {"cell": {"a": 4.359, "c": 10.652}, "sites": [["Ba", "2g", 0, 0.5, 0.2512], ["Pt", "1a", 0, 0, 0], ["Pt", "1b", 0.5, 0.5, 0], ["Pt", "2g", 0, 0.5, 0.6313], ["Cu", "1c", 0.5, 0.5, 0.5], ["Zn", "1d", 0, 0, 0.5], ["Zn", "2g", 0, 0.5, 0.8731]], "relaxed_in": "r²SCAN", "before_relaxation": {"source": "a calculated one from the Alexandria database", "space_group": "P-4m2", "cell": {"a": 4.412, "c": 10.773}, "sites": [["Ba", "2g", 0, 0.5, 0.2516], ["Pt", "1a", 0, 0, 0], ["Pt", "1b", 0.5, 0.5, 0], ["Pt", "2g", 0, 0.5, 0.6308], ["Cu", "1c", 0.5, 0.5, 0.5], ["Zn", "1d", 0, 0, 0.5], ["Zn", "2g", 0, 0.5, 0.8722]]}}, "notes_on_the_results": {"notes": ["No lower state came from starting with parallel spins."]}, "run_times": {"relaxation_and_ground_state": ["The learned potential PET-MAD, first guess at the structure, which DFT may not use (10 atoms): 10 s on 4 vCPUs (Intel Xeon).", "Our DFT code, r²SCAN single point, 5 runs (10 atoms): from 16 s (192 k-points, light settings) to 34 s (192 k-points, spin-polarised, light settings) on 4 vCPUs, summing to 2.1 min.", "Our DFT code, r²SCAN relaxation (10 atoms, 196 k-points, 5 steps): 12 s on 16 vCPUs (Intel Xeon).", "Our DFT code, r²SCAN single point with band energies (10 atoms, 256 k-points, bands at 121 k-points): 51 s on 16 vCPUs (Intel Xeon).", "Our DFT code, r²SCAN single point with density of states (10 atoms, 147 k-points, 1,176-point k-mesh for the density of states): 15 s on 16 vCPUs (AMD EPYC).", "Our DFT code, r²SCAN+SOC single point with density of states (10 atoms, 147 k-points, 1,176-point k-mesh for the density of states): 37 s on 16 vCPUs (AMD EPYC).", "Together these used 40 vCPU-minutes."]}}